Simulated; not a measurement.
{"step": "SiH2I2* → SiHI2* + H*", "covered_by": "O*, 15 in the cell, or 12.1 a nm²", "face": "tetragonal MoSi₂(112)", "about": "Part of a network of reactions for the thermal atomic layer deposition of MoSi2 on itself. The slab was cut from the crystal at rev-vdW-DF2's lattice (a = 3.215, c = 7.867 Å), and is 8.3 Å thick, with its lowest 57% of atoms held and Si outermost. In rev-vdW-DF2 it had the lowest surface energy of 19 endings of 9 low-index faces that aren't polar, each in its smallest cell, at chemical potentials midway between those of the film's equilibria with its two neighbouring solids. In rev-vdW-DF2's tests of this slab with Cl, CO and an adatom, a finer k-mesh than the energies' moved an energy of adsorption by up to 0.02 eV (1.8%), a wider cell (where the site was the same) by 0.03 eV (2.3%), and more held layers by 0.09 eV (7.4%), where the percentages are of those energies' mean size. Its outer atoms shift off their symmetric places, in patterns that lie within 0.02 eV a cell of one another. The film is taken to be this form of the crystal, though it may grow in another, or be amorphous.", "method": "Plane-wave PAW DFT in our DFT code. rev-vdW-DF2 made the structures and vibrations, from starts that learned potentials proposed, and r²SCAN+rVV10, optB88-vdW and RPBE are single points on those structures. optB88-vdW is close kin to rev-vdW-DF2, so their agreement shows little. RPBE has no dispersion, so it binds large fragments too weakly, to the slab and to each other. A star marks what is adsorbed. Energies are electronic, with no zero-point energy unless they say so. PET-MAD ran with D3 dispersion. The slab is Mo24Si60, with its lowest 48 atoms held, in a cell of 1.24 nm² by 27.5 Å, with a dipole correction. Its k-mesh is 2×2 shifted for structures and 3×3 for energies, which are extrapolated from a Gaussian smearing of 0.2 eV. Each energy had a search for lower electronic states. rev-vdW-DF2's also tested for a magnet, and the other methods have spin only where it found one. In a bond or a structure the slab's atoms are marked (s) and the layer's (l), and z is from the slab's highest atom under the layer alone. Atoms count as bonded within 1.22 times the sum of their covalent radii plus 0.1 Å, and hollows of different stacking aren't told apart. Wavenumbers are with the slab held still, so by the reduced mass the stretch of a bond to one of its atoms is too low, by up to about half where that atom is much the lighter. The layer is held still too, so the stretch of a heavy atom's bond to one of its light atoms can be several times too low. The layer's copies are spectators, and whatever the equation names is added to them. Every structure has that same count, which stay whole on the slab but are arranged anew, and its energy is taken against the layer alone, as its own search arranged it, which needn't be the lowest way. What is added can squeeze the spectators into the rest of a small cell, which can cost more than on a wide face at this coverage. Only a metal atom that is added, bare or in a complex, may bond to spectators, and not if one of its ligands is their like. Any other bond to one counts as another species, and so as another step. Whether such a layer would form, or last at a process's temperature, isn't tested here. Each reactant and product is at its lowest found, in a cell of its own with the whole layer. But SiH2I2* was sought by landing the free molecule, so a lower form may lie behind a barrier. A path may pass through such a form, and the values still count from the given one.", "the_layer_alone_in_rev-vdW-DF2": {"copies_by_their_bonds": {"O to 2 Si": 9, "O to 1 Mo and 2 Si": 6}, "it_rebuilds_the_face": "It moves atoms of the slab by up to about 1.5 Å."}, "search": "The learned potential PET-MAD began 18 scans and 40 guesses with the bonds half made, tried tops in 96 further arrangements of the spectators, and refined the lowest. A further search put DFT's top on the clean face among the spectators. DFT tried only the lowest few paths, and a lower one may exist. Moves between sites, of the spectators too, are taken to be faster than the step.", "known_errors": ["Against 15 barriers of small molecules on Ru, Rh, Ir and NiAl, derived from measurements (three are those of functionals that match molecular beams, one of them RPBE), the mean absolute error was 0.41 eV (46% of the mean size) in rev-vdW-DF2, 0.50 (55%) in r²SCAN+rVV10, 0.35 (39%) in optB88-vdW and 0.16 (18%) in RPBE. On average rev-vdW-DF2 put the 7 from the gas 0.56 eV (77%) too low, the 5 splittings on the surface 0.29 eV (31%) too low and the 3 recombinations 0.28 eV (22%) too high. In rev-vdW-DF2, 29 differences between them of over 0.2 eV (0.87 on average) were 58% off, and 86% had the right sign. So rev-vdW-DF2 missed our pass mark (0.2 eV and 25%, with differences under 50% off and 85% right in sign). RPBE met it. Trends between faces are barely tested. No measured case had a halogen, a precursor or a large ligand, or was on Mo or a silicide.", "That check is of clean faces. Among spectators only two values were checked, water's binding among O on Ru and CO's barrier to burning among O on Rh (with 0.44 of a layer, against the measured 0.5), and the mean absolute error was 0.18 eV (20% of the mean size) in rev-vdW-DF2, 0.33 (37%) in r²SCAN+rVV10, 0.18 (21%) in optB88-vdW and 0.27 (30%) in RPBE. These are too few for a pass.", "A lower arrangement may exist. A fragment that is no step's reactant has seldom had such a start.", "Of 161 random states and tops on covered faces, a search twice as long from another seed found one lower by over 0.1 eV for 29 (18%), by 1.12 eV at most, and only a higher one for 25. It found one for 1 of the 2 that had none.", "In 14 random cases with no spin in the narrower cells, VASP's r²SCAN+rVV10 gave the saddles' heights over their two ends within 0.008 eV of this program's on average (1.0% of their mean size), and 0.04 eV at worst."], "outcome": "The top is a saddle that was converged on DFT's forces, with a negative curvature along its mode. DFT relaxations from its two sides gave the structures before and after it. Those could stop at 0.05 eV/Å, so either may be a shelf and no true minimum.", "top_above_the_reactants_eV": {"covered": {"rev-vdW-DF2": 1.07, "r²SCAN+rVV10": 1.13, "optB88-vdW": 1.07, "RPBE": 1.45, "range": "0.38 eV, 32% of their mean size (0.06 eV without RPBE)"}, "clean": {"rev-vdW-DF2": 0.23, "r²SCAN+rVV10": 0.29, "optB88-vdW": 0.26, "RPBE": 0.32}}, "top_above_the_free_molecule_eV": {"covered": {"rev-vdW-DF2": 0.35, "r²SCAN+rVV10": 0.38, "optB88-vdW": 0.19, "RPBE": 1.68, "range": "1.49 eV, 229% of their mean size (0.19 eV without RPBE)", "signs": "agree"}, "clean": {"rev-vdW-DF2": -0.41, "r²SCAN+rVV10": -0.35, "optB88-vdW": -0.45, "RPBE": 0.49}}, "top_above_the_products_eV": {"covered": {"rev-vdW-DF2": 1.47, "r²SCAN+rVV10": 1.74, "optB88-vdW": 1.36, "RPBE": 1.54, "range": "0.38 eV, 25% of their mean size (0.38 eV without RPBE)"}, "clean": {"rev-vdW-DF2": 1.45, "r²SCAN+rVV10": 1.66, "optB88-vdW": 1.49, "RPBE": 1.51}}, "reaction_energy_eV": {"covered": {"rev-vdW-DF2": -0.4, "r²SCAN+rVV10": -0.61, "optB88-vdW": -0.29, "RPBE": -0.08, "range": "0.53 eV, 154% of their mean size (0.32 eV without RPBE)", "signs": "agree"}, "clean": {"rev-vdW-DF2": -1.22, "r²SCAN+rVV10": -1.36, "optB88-vdW": -1.23, "RPBE": -1.18}}, "rise_of_the_top_from_the_clean_face_eV": {"rev-vdW-DF2": 0.75, "r²SCAN+rVV10": 0.74, "optB88-vdW": 0.63, "RPBE": 1.18, "range": "0.55 eV, 67% of their mean size (0.12 eV without RPBE)", "signs": "agree"}, "rates": {"about": "By transition-state theory, at kT/h over the highest in free energy of the top and the two sides, with no tunnelling, diffusion or count of equivalent paths. Where two fragments meet, a constant is per site, and is to be multiplied by both coverages. The adsorbate's atoms vibrate harmonically on a rigid slab, with imaginary modes and those under 50 cm⁻¹ raised to that, which understates the entropy of what is loosely bound. They leave out the layer's own vibrations and the entropy of its arrangements.", "°C": [200, 300, 400], "forward": {"rev-vdW-DF2_zero_point_change_to_the_top_eV": -0.11, "rev-vdW-DF2_prefactor_over_the_top_at_300_°C_per_s": "1.6e+12", "log10_rate_constant_per_s": {"rev-vdW-DF2": [1.9, 3.7, 5.0], "r²SCAN+rVV10": [1.3, 3.2, 4.6], "optB88-vdW": [1.9, 3.7, 5.0], "RPBE": [-2.2, 0.3, 2.1], "range": [4.1, 3.4, 2.9], "range_without_RPBE": [0.6, 0.5, 0.4]}}, "backward": {"rev-vdW-DF2_zero_point_change_to_the_top_eV": -0.08, "rev-vdW-DF2_prefactor_over_the_top_at_300_°C_per_s": "5.5e+12", "log10_rate_constant_per_s": {"rev-vdW-DF2": [-2.1, 0.6, 2.4], "r²SCAN+rVV10": [-5.0, -1.8, 0.4], "optB88-vdW": [-1.0, 1.5, 3.2], "RPBE": [-2.8, -0.1, 1.9], "range": [4.0, 3.3, 2.8], "range_without_RPBE": [4.0, 3.3, 2.8]}}, "from_the_gas": {"about": "Of an ideal gas that is trapped at every collision, and then either leaves or takes this step, on 15 sites a nm². It assumes a free way to where the path begins, which may be a ready hole in the layer, so the real chance may be orders of magnitude lower.", "collisions_per_site_and_s_at_10_Pa": [4800.0, 4400.0, 4000.0], "log10_chance_per_collision_if_the_way_in_is_free": {"rev-vdW-DF2": [-8.1, -7.4, -6.9], "r²SCAN+rVV10": [-8.5, -7.7, -7.2], "optB88-vdW": [-6.4, -6.0, -5.7], "RPBE": [-22.3, -19.1, -16.8], "range": [15.9, 13.1, 11.1], "range_without_RPBE": [2.1, 1.7, 1.5]}}}, "in_rev-vdW-DF2": {"apart": {"SiH2I2*": "I to 1 Si", "H*": "H to 1 Mo and 1 Si", "SiHI2*": "I to 1 Si; Si to 1 Si"}, "along_the_path": {"before": {"eV_against_the_top_on_the_structures_mesh": -1.08, "parting_Si2–H4_Å": 1.49, "bonded": "I to 1 Si"}, "top": {"eV_against_the_top_on_the_structures_mesh": 0.0, "parting_Si2–H4_Å": 1.93, "bonded": "I to 1 Si; Si to 1 Si; H to 1 Si"}, "after": {"eV_against_the_top_on_the_structures_mesh": -0.83, "parting_Si2–H4_Å": 3.45, "bonded": "I to 1 Si; Si to 1 Si; H to 1 Mo and 1 Si"}}, "at_the_top": {"bonds_to_the_slab_Å": {"I1–Si(s)": [2.72], "Si2–Si(s)": [2.71], "H4–Si(s)": [1.72]}, "own_bonds_Å": {"I1–Si2": 2.64, "Si2–H3": 1.5, "Si2–I5": 2.46}, "bader_charge_e": -0.3, "bader_charges_e": {"I1": -0.3, "Si2": 1.4, "H3": -0.61, "H4": -0.39, "I5": -0.4}, "work_function_eV": {"the_layer_alone": 5.82, "with_it": 5.42}, "wavenumbers_cm-1": "359i 27 43 64 78 93 109 214 269 372 590 726 793 1024 2079", "to_the_nearest_spectators_Å": ["H4–O(l) 2.77", "Si2–O(l) 2.82", "Si2–O(l) 2.97"], "structure_Å": "I1 0.00 0.00 2.73; Si2 1.77 -1.81 1.98; H3 3.04 -1.29 2.60; H4 1.87 -2.88 0.38; I5 1.20 -3.70 3.45; Si(s) -0.90 -0.87 0.31; Si(s) 2.06 -0.24 -0.21; Si(s) 1.54 -4.37 -0.42; O(l) -0.15 -4.63 -0.31; O(l) -0.66 -2.46 0.72; O(l) 3.47 -1.19 -0.38"}}, "notes": ["SiH2I2* is bound differently on the clean face (no bond to the slab), so the two faces' values are of unlike states.", "In RPBE the reactant lies above the free molecule at this structure, so barriers and rates from that state mean little there."], "doubts": ["Some of these results are doubtful; see the notes after them."], "notes_on_the_results": {"doubts": ["SiH2I2*, with the layer, moves an atom of the slab by about 1.45 Å, so it doesn't simply lie on the face as that was cut.", "H*, with the layer, moves an atom of the slab by about 1.48 Å, so it doesn't simply lie on the face as that was cut.", "SiHI2*, with the layer, moves an atom of the slab by about 1.45 Å, so it doesn't simply lie on the face as that was cut.", "In rev-vdW-DF2 1 of 5 starts of SiHI2* on the clean face didn't stay as they were. The lowest of those became SiHI* + I*, 0.23 eV below the given state, which may be short-lived.", "The top, with the layer, moves an atom of the slab by about 1.46 Å, so it doesn't simply lie on the face as that was cut."]}, "run_times": ["a search for a fragment's layers with the learned potential PET-MAD (105 atoms): 2,355 s on 16 vCPUs (AMD EPYC).", "anneals by molecular dynamics, and relaxations with a learned potential, and not DFT (99 atoms): 109 s on one shared H100.", "relaxations with a learned potential, and not DFT (99 atoms): 1 s on one shared H100.", "rev-vdW-DF2 relaxation of a slab in our DFT code, 5 runs (99 atoms): 56 to 125 s each on 16 vCPUs (AMD EPYC).", "rev-vdW-DF2 single point on a slab in our DFT code, with a search for lower electronic states, 4 runs (99 to 104 atoms): 34 to 382 s each on 16 vCPUs (AMD EPYC).", "a search for a fragment's poses with the learned potential PET-MAD (89 atoms): 543 s on 16 vCPUs (AMD EPYC).", "a search for a step's saddles with the learned potential PET-MAD, 3 runs (89 to 104 atoms): 1,882 to 2,995 s each on 16 vCPUs (AMD EPYC, Intel Xeon).", "a search for a fragment's poses among spectators with the learned potential PET-MAD (104 atoms): 652 s on 16 vCPUs (Intel Xeon).", "rev-vdW-DF2 search for a saddle and its ends in our DFT code, with the learned potential PET-MAD choosing the steps, 2 runs (104 atoms): 737 to 1,119 s each on 16 vCPUs (AMD EPYC, Intel Xeon).", "r²SCAN+rVV10 single point on a slab in our DFT code, with a search for lower electronic states, 2 runs (99 to 104 atoms): 184 to 246 s each on 16 vCPUs (AMD EPYC).", "optB88-vdW single point on a slab in our DFT code, with a search for lower electronic states, 2 runs (99 to 104 atoms): 73 to 95 s each on 16 vCPUs (AMD EPYC).", "RPBE single point on a slab in our DFT code, with a search for lower electronic states, 2 runs (99 to 104 atoms): 49 to 50 s each on 16 vCPUs (AMD EPYC).", "rev-vdW-DF2 force constants of an adsorbate by finite differences in our DFT code (104 atoms): 644 s on 16 vCPUs (Intel Xeon)."]}